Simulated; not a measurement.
{"formula": "GdY3S6", "space_group": "P2_1/m", "property": "electric field gradients and quadrupole couplings", "method": {"name": "r²SCAN", "program": "dft", "known_error": "In our tests on 74 crystals, none a known magnet or with a U, 83 quadrupole couplings lay typically 10% from the measured ones, but small ones can be far off, and in four salts with nearly degenerate d orbitals Fe's Mössbauer splittings were mostly 1.6 to 3 times too large."}, "notes": ["The gradients are for atoms at rest. Vzz is the tensor's principal value of largest size. A coupling is the size of eQVzz/h, for the isotope's tabulated quadrupole moment Q (Stone, IAEA, INDC(NDS)-0833, 2021). A site's number counts its element's sites in the structure's order.", "Spin–orbit coupling is left out, which can move the gradients at and beside Gd. In our tests it moved some heavy elements' by next to nothing, and Bi's in Bi₂Se₃ by over half.", "The gradient at Gd is less sure than the known error says: in our tests on three metals, Gd's was 0.4 to 1.6 times the measured one.", "The gradients are those of the magnetic state, whose order, uneven filling of the orbitals or slight distortion can give a site a gradient or an asymmetry that the structure's symmetry forbids. Where it makes a site's atoms differ, the largest is given. An NQR line leaves out the hyperfine field of that order, which would split it.", "The remaining notes are on the crystal's structure and ground state.", "The gap in r²SCAN is typically 20 to 30% too narrow, by our tests.", "r²SCAN can choose the wrong magnetic order, or give one to a crystal that really has none."], "caution": "Some of these results are doubtful; see the notes after them.", "structure": {"cell": {"a": 11.037, "b": 3.96, "c": 11.304, "beta": 108.68}, "sites": [["Gd", "2e", 0.0455, 0.25, 0.1911], ["Y", "2e", 0.1611, 0.25, 0.5845], ["Y", "2e", 0.4348, 0.25, 0.3317], ["Y", "2e", 0.682, 0.25, 0.0031], ["S", "2e", 0.112, 0.25, 0.9622], ["S", "2e", 0.3975, 0.25, 0.5623], ["S", "2e", 0.4771, 0.25, 0.1124], ["S", "2e", 0.7428, 0.25, 0.7756], ["S", "2e", 0.8081, 0.25, 0.2509], ["S", "2e", 0.9183, 0.25, 0.5972]], "relaxed_in": "r²SCAN", "starting_structure": "a guess, made by putting other elements into another crystal's structure, and relaxing or resizing it with learned potentials"}, "values": {"sites": {"Gd": {"Vzz_1e21_V_per_m2": -3.73, "asymmetry": 0.88, "isotope": "155Gd", "quadrupole_coupling_size_MHz": 115, "highest_NQR_line_MHz": 64.2}, "Y1": {"Vzz_1e21_V_per_m2": 2.6, "asymmetry": 0.65}, "Y2": {"Vzz_1e21_V_per_m2": -2.93, "asymmetry": 0.88}, "Y3": {"Vzz_1e21_V_per_m2": -4.39, "asymmetry": 0.01}, "S1": {"Vzz_1e21_V_per_m2": -2.78, "asymmetry": 0.09, "Vzz_axis": "towards a neighbouring Gd", "isotope": "33S", "quadrupole_coupling_size_MHz": 4.67, "highest_NQR_line_MHz": 2.34}, "S2": {"Vzz_1e21_V_per_m2": 0.82, "asymmetry": 0.38, "Vzz_axis": "at 49° to its shortest bond (to Y)", "isotope": "33S", "quadrupole_coupling_size_MHz": 1.37, "highest_NQR_line_MHz": 0.7}, "S3": {"Vzz_1e21_V_per_m2": 1.24, "asymmetry": 0.09, "Vzz_axis": "at 81° to its shortest bond (to Y)", "isotope": "33S", "quadrupole_coupling_size_MHz": 2.09, "highest_NQR_line_MHz": 1.05}, "S4": {"Vzz_1e21_V_per_m2": -2.55, "asymmetry": 0.35, "Vzz_axis": "along c", "isotope": "33S", "quadrupole_coupling_size_MHz": 4.28, "highest_NQR_line_MHz": 2.18}, "S5": {"Vzz_1e21_V_per_m2": 1.68, "asymmetry": 0.93, "Vzz_axis": "at 59° to its shortest bond (to Y)", "isotope": "33S", "quadrupole_coupling_size_MHz": 2.82, "highest_NQR_line_MHz": 1.6}, "S6": {"Vzz_1e21_V_per_m2": -3.58, "asymmetry": 0.06, "Vzz_axis": "towards a neighbouring Y", "isotope": "33S", "quadrupole_coupling_size_MHz": 6.01, "highest_NQR_line_MHz": 3.01}}}, "ground_state": {"method": "r²SCAN", "program": "dft", "energy_above_hull_meV_per_atom": 3, "magnetic_order": "ferromagnetic", "kind_of_order_is_decided_in_this_method": false}, "notes_on_the_results": {"notes": ["By Löwdin's projections, S1's p orbital along the axis of Vzz holds 1.63 electrons, and the two across it 1.58 each on average; S4's p orbital along the axis of Vzz holds 1.64 electrons, and the two across it 1.59 each on average; S6's p orbital along the axis of Vzz holds 1.65 electrons, and the two across it 1.59 each on average. These counts move charge from anions to cations, so they compare only between sites with like neighbours, and to about 0.03 electron. In our tests an imbalance of under 0.2 electron followed the gradient poorly.", "Where the asymmetry is near 1, Vzz's sign and axis say little.", "The remaining notes are on the crystal's structure and ground state.", "The magnetic order is undecided, since the lowest states are too close to rank with confidence."]}, "run_times": {"this_property": ["r²SCAN single point with electric field gradients (20 atoms, 100 k-points, spin-polarised): 62 s on 16 vCPUs (Intel Xeon).", "r²SCAN single point (20 atoms, 100 k-points, spin-polarised): 95 s on 16 vCPUs (Intel Xeon).", "Together these used 42 vCPU-minutes."]}}